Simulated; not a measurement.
{"formula": "W2Ir9Pt", "space_group": "P4/mmm", "property": "Mössbauer parameters", "of": {"nucleus": "193Ir"}, "method": {"name": "r²SCAN", "program": "dft", "known_error": "These runs use's own PAW data, which differ from the ground state's."}, "notes": ["Spin–orbit coupling is left out, which can move the gradients at and beside W, Ir and Pt. In our tests it moved some heavy elements' by next to nothing, and Bi's in Bi₂Se₃ by over half."], "caution": "Some of these results are doubtful; see the notes after them.", "structure": {"cell": {"a": 3.874, "c": 11.596}, "sites": [["W", "2g", 0, 0, 0.3279], ["Ir", "1c", 0.5, 0.5, 0], ["Ir", "2e", 0, 0.5, 0.5], ["Ir", "2h", 0.5, 0.5, 0.3352], ["Ir", "4i", 0, 0.5, 0.1731], ["Pt", "1a", 0, 0, 0]], "relaxed_in": "r²SCAN", "starting_structure": "a calculated one from the Alexandria database"}, "values": {"sites": {"Ir1": {"isomer_shift_mm_per_s": -0.39, "quadrupole_splitting_mm_per_s": 0.43, "Vzz_1e21_V_per_m2": 2.82, "asymmetry": 0, "Vzz_axis": "along c"}, "Ir2": {"isomer_shift_mm_per_s": 0.33, "quadrupole_splitting_mm_per_s": 0.26}, "Ir3": {"isomer_shift_mm_per_s": 0.48, "quadrupole_splitting_mm_per_s": -0.34, "Vzz_1e21_V_per_m2": -2.23, "asymmetry": 0, "Vzz_axis": "along c"}, "Ir4": {"isomer_shift_mm_per_s": 0.22, "quadrupole_splitting_mm_per_s": 0.17, "Vzz_1e21_V_per_m2": 1.08, "asymmetry": 0.19, "Vzz_axis": "at right angles to c"}}, "mean_isomer_shift_mm_per_s": 0.24}, "ground_state": {"method": "r²SCAN", "program": "dft", "energy_above_hull_meV_per_atom": 20, "magnetic_order": "none"}, "notes_on_the_results": {"notes": ["The parameters are for atoms at rest. Velocities are for the γ ray of 73 keV. The splitting has the sign of eQVzz, for the ground level's tabulated quadrupole moment Q of +751 mb (Stone, IAEA, INDC(NDS)-0833, 2021). A site's number counts its element's sites in the structure's order.", "At Ir1, a coarser mesh of k-points changes the quadrupole splitting by 0.07 mm/s.", "At Ir2, a coarser mesh of k-points changes the quadrupole splitting by 0.07 mm/s.", "So its gradient, in 10²¹ V/m², isn't given as a value: Vzz = +1.51 at right angles to c and η = 0.82.", "At Ir4, a coarser mesh of k-points changes the quadrupole splitting by 0.04 mm/s.", "By Löwdin's projections in the DFT code, Ir1's d orbitals hold 7.93 electrons, and dxy + dx²−y² − (dxz + dyz)/2 − dz² is −0.02, with z along the axis of Vzz; Ir2's d orbitals hold 7.89 electrons, and dxy + dx²−y² − (dxz + dyz)/2 − dz² is −0.02, with z along the axis of Vzz; Ir3's d orbitals hold 7.86 electrons, and dxy + dx²−y² − (dxz + dyz)/2 − dz² is −0.01, with z along the axis of Vzz. These counts move charge from anions to cations, so they compare only between sites with like neighbours, and to about 0.03 electron. A positive imbalance makes Vzz more positive, but uneven p orbitals, which aren't counted, often outweigh it.", "The isomer shift is against Ir metal, from the density at the nucleus by a straight line that is fitted to the measured shifts of 7 sites. So few sites make the known error itself unsure, and five of them are complex ions, which we calculated in salts of our own choice."]}, "run_times": {"this_property": ["r²SCAN single point with electric field gradients (12 atoms, 1,152 k-points): 99 s on 4 vCPUs (Intel Xeon).", "r²SCAN single point with electric field gradients on a coarser k-mesh as a check (12 atoms, 486 k-points): 68 s on 4 vCPUs (Intel Xeon).", "r²SCAN single point (12 atoms, 486 k-points): 40 s on 4 vCPUs (Intel Xeon).", "Together these used 14 vCPU-minutes."]}}